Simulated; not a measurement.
{"formula": "TeO2", "space_group": "C2", "property": "surface energy and band edges", "of": {"face": "(1 0 0)", "termination": "O, with Te at 0.45 Å beneath it as cut"}, "method": {"name": "r²SCAN on a slab, with HSE06 for the band edges that are marked so", "program": "dft", "known_error": "In our tests on ten faces, ionisation energies were on average 0.4 eV off in HSE06 and 0.8 in r²SCAN, and up to 1.1 and 1.7 too low (MgO), and seven faces' affinities 0.3 and 0.4 eV off on average, and up to 0.9 and 1.2; the surface energy is untested."}, "notes": ["The band edges are the crystal's own, and leave out the face's states in the gap.", "The cut breaks 8.0 Te–O (1.85 Å) bonds per nm², for the two new faces together.", "The slab is bare and stoichiometric. A learned potential (PET-OMat) chose its cut and starting positions, from which r²SCAN relaxed it, with its middle held. A reconstruction may have been missed.", "The values leave out spin–orbit coupling.", "The remaining notes are on the crystal's structure and ground state.", "The gap in r²SCAN is typically 20 to 30% too narrow, by our tests."], "caution": "Some of these results are doubtful; see the notes after them.", "values": {"surface_energy_J_per_m2": 0.35, "ionisation_energy_eV": 6.53, "electron_affinity_eV": 3.04, "ionisation_energy_hse06_eV": 7.06, "electron_affinity_hse06_eV": 2.74, "gap_at_face_eV": 3.27, "filled_surface_states_above_valence_top_eV": 0.23, "tensile_surface_stress_averaged_over_directions_N_per_m": 0.7, "outer_atoms_move_out_from_slab_middle_A": {"O": -0.15}}, "structure": {"cell": {"a": 7.683, "b": 4.657, "c": 5.363, "beta": 95.55}, "sites": [["Te", "4c", 0.1365, 0, 0.2728], ["O", "2a", 0, 0.7901, 0], ["O", "2b", 0, 0.7952, 0.5], ["O", "4c", 0.1959, 0.214, 0.6871]], "relaxed_in": "r²SCAN", "starting_structure": "a calculated one from the Alexandria database", "slab": {"atoms": 36, "thickness_A": 22.9, "surface_cell": {"a": 4.66, "b": 5.36, "gamma": 90.0}}}, "ground_state": {"method": "r²SCAN", "program": "dft", "energy_above_hull_meV_per_atom": 35, "magnetic_order": "none"}, "notes_on_the_results": {"notes": ["Relaxing forms new Te–O bonds of 1.80 Å in place of severed ones.", "It moves Te atoms by up to 1.2 Å, so the values are of a face that has rearranged, and may no longer end as it was cut.", "The remaining notes are on the crystal's structure and ground state.", "The crystal lies 35 meV per atom above another structure of this formula, a measured one (COD 1520934) in space group P2_12_12_1.", "Another structure of this formula, a measured one (COD 1530871) in space group P4_32_12, lies 34 meV per atom below the crystal."]}, "run_times": {"this_property": ["The learned potential PET-OMat, first guess at the structure, which DFT may not use (6 atoms): 8 s on 4 vCPUs (Intel Xeon).", "The learned potential PET-OMat, screening and relaxations of candidate slabs, 4 runs (at most 128 atoms): from 76 s (1 face) to 4.9 min (12 faces) on 16 vCPUs, summing to 10 min.", "r²SCAN relaxation in a fixed cell, 4 runs (12 k-points, cell with vacuum): from 18 s (36 atoms, 7 steps) to 58 s (36 atoms, 10 steps) on 16 vCPUs, summing to 2.3 min.", "r²SCAN single point, 7 runs: from 11 s (6 atoms, 140 k-points) to 40 s (24 atoms, 20 k-points, cell with vacuum) on 4 vCPUs (Intel Xeon), summing to 2.5 min.", "r²SCAN single point, 9 runs: from 11 s (48 atoms, 15 k-points, cell with vacuum) to 3.5 min (42 atoms, 117 k-points, cell with vacuum) on 16 vCPUs, summing to 9.3 min.", "r²SCAN single point with band energies, 2 runs (cell with vacuum): 30 s (36 atoms, 20 k-points, bands at 28 k-points) and 34 s (48 atoms, 15 k-points, bands at 22 k-points) on 16 vCPUs (AMD EPYC).", "r²SCAN single point with band energies, 2 runs (6 atoms, 75 k-points, bands at 1 k-point): 6 s each on 4 vCPUs (Intel Xeon).", "HSE06 single point with band energies (6 atoms, 75 k-points, bands at 2 k-points): 6 s on 16 vCPUs (AMD EPYC).", "HSE06 single point, 2 runs (cell with vacuum): 27 s (24 atoms, 9 k-points) and 75 s (36 atoms, 6 k-points) on 16 vCPUs (Intel Xeon).", "Together these used 6.9 vCPU-hours.", "These runs were for 4 cuts of its faces together."]}}